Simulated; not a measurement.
{"formula": "Mn2PS6", "space_group": "P-31m", "property": "electronic permittivity and Born charges", "method": {"name": "HSE06 perturbation theory, with the ions held, on the structure from r²SCAN+rVV10, in its magnetic order", "program": "dft", "known_error": "In our tests of HSE06 on 15 magnetic insulators, beside four in which it gave no value or didn't finish, the electronic permittivity was typically 6% from the measured one, and no crystal's mean error was much over 10%, except in two compounds of Eu, whose values were 20 and 51% too high, but no tested crystal was made of layers or chains."}, "notes": ["The indices and the reflectance, at normal incidence, hold well below the gap and above the vibrations, and the polarisability is by Clausius and Mossotti's relation. A single permittivity is a mean over directions, and the single index and the reflectance follow from the mean electronic permittivity. The principal indices are listed lowest first, and the birefringence is their spread.", "Tensors have x along a and y in the plane of a and b, and a Born tensor is that of the atom at its site's listed position, with a row for each direction of the field.", "The structure's stability wasn't tested in HSE06.", "The remaining notes are on the crystal's structure and ground state.", "Without a U, the gap in r²SCAN+rVV10 of a compound with moments on an open d shell can be several times too narrow.", "r²SCAN+rVV10 can choose the wrong magnetic order, or give one to a crystal that really has none."], "caution": "Some of these results are doubtful; see the notes after them.", "structure": {"cell": {"a": 5.755, "c": 5.648}, "sites": [["Mn", "2c", "1/3", "2/3", 0], ["P", "1a", 0, 0, 0], ["S", "6k", 0.3266, 0, 0.2267]], "relaxed_in": "r²SCAN+rVV10", "starting_structure": "a calculated one from the Alexandria database"}, "values": {"electronic_permittivity": 16.8, "refractive_index": 4.1, "principal_refractive_indices": [2.661, 4.649, 4.649], "birefringence": 1.988, "reflectance_below_the_gap": 0.369, "electronic_polarisability_Å3_per_formula_unit": 32.5, "electronic_permittivity_tensor": [[21.6, 0, 0], [0, 21.6, 0], [0, 0, 7.08]], "born_charges_e": [{"site": "Mn", "mean": 3.23, "tensor": [[4.7, 0, 0], [0, 4.7, 0], [0, 0, 0.3]]}, {"site": "P", "mean": 5.06, "tensor": [[7.22, 0, 0], [0, 7.22, 0], [0, 0, 0.73]]}, {"site": "S", "mean": -1.92, "tensor": [[-2.51, 0, 1.11], [0, -3.03, 0], [0.02, 0, -0.22]]}]}, "ground_state": {"method": "r²SCAN+rVV10", "program": "dft", "energy_above_hull_meV_per_atom": 34, "magnetic_order": "antiferromagnetic"}, "notes_on_the_results": {"notes": ["Those differ slightly, which adds to the error of any difference between the runs, and can by itself fail a check.", "The field's first k-mesh was too coarse, so HSE06's response is from a finer one.", "Where the gap without exact exchange is narrow or closed, as it is here, HSE06's electronic permittivity can be far off."]}, "run_times": {"this_property": ["HSE06 single point (18 atoms, 32 k-points, spin-polarised): 29 s on 16 vCPUs (AMD EPYC).", "HSE06 DFPT permittivity and Born charges with their ground state (18 atoms, 32 k-points, 144-point k-mesh for the field's response in a reduced basis, 18-point k-mesh for the exact exchange in that response, spin-polarised): 91 min on 32 vCPUs (Intel Xeon).", "HSE06 DFPT permittivity and Born charges with their ground state (18 atoms, 108 k-points, further k-points of its own for the field's response, spin-polarised): 29 min on 32 vCPUs (AMD EPYC).", "Together these used 64 vCPU-hours."]}}